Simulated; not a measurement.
{"formula": "GeNb3S6", "space_group": "P6_3/mcm", "property": "vacancy", "of": {"defect": "Ge vacancy", "charge": 0}, "method": {"name": "r²SCAN supercell, relaxed in a fixed cell", "program": "dft", "known_error": "In 25 pure metals the vacancy's energy was 0.3 eV from the measured one on average and up to 1.1 eV off; no alloy or metallic compound was checked, and of magnetic compounds only two oxides, whose O vacancies were 0.3 and 0.9 eV too high."}, "notes": ["It is in a supercell of 60 atoms that repeats every 10.1 Å.", "In the compound the chemical potential of Ge is at most its element's, and wherever it is lower, the vacancy costs less by as much."], "values": {"formation_energy_with_its_atom_put_in_its_element_eV": 0.37, "the_same_with_no_atom_moved_eV": 0.44, "element_as": "Ge (space group Fd-3m)", "change_of_net_moment_muB": 0.0}, "structure": {"cell": {"a": 5.81, "c": 13.557}, "sites": [["Ge", "2b", 0, 0, 0], ["Nb", "2a", 0, 0, 0.25], ["Nb", "4c", "1/3", "2/3", 0.25], ["S", "12k", 0.3339, 0, 0.135]], "relaxed_in": "r²SCAN", "starting_structure": "a measured one from the Crystallography Open Database"}, "ground_state": {"method": "r²SCAN", "program": "dft", "energy_above_hull_meV_per_atom": 0, "magnetic_order": "none"}, "notes_on_the_results": {"notes": ["Relaxing moves the nearest atoms: 6 S by under 0.01 Å.", "A learned potential (PET-OMat) gave DFT its first guess, and found no other low minimum by pushing the atoms around this vacancy."]}, "run_times": {"this_property": ["The learned potential PET-OMat, relaxations of a supercell with a vacancy (59 atoms, 1 defect position): 28 s on 16 vCPUs (AMD EPYC).", "r²SCAN relaxation in a fixed cell, 2 runs (18 k-points, 4 steps): 20 s (59 atoms) and 21 s (60 atoms) on 16 vCPUs (AMD EPYC).", "r²SCAN single point, 5 runs: from 14 s (20 atoms, 540 k-points) to 54 s (59 atoms, 180 k-points) on 16 vCPUs (AMD EPYC), summing to 2.9 min.", "r²SCAN single point (20 atoms, 54 k-points): 9 s on 4 vCPUs (AMD EPYC).", "Together these used 65 vCPU-minutes.", "Its runs, timed or not, include those on the perfect crystal, but not any shared ones behind its element's energy."]}}